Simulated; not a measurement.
{"formula": "UOF4", "space_group": "R3m", "property": "Seebeck coefficient against doping and temperature", "of": {"carriers": "electrons"}, "method": {"name": "Boltzmann equation at a constant relaxation time, on HSE06's bands with spin–orbit coupling, as our own script fitted them to its levels and r²SCAN's", "program": "The DFT code and BoltzTraP2 26.3.1", "known_error": "In our only tests with gaps over 1 eV in r²SCAN, on three oxides and TiCoSb, whose gaps reach 2.2 eV, it fell short of all 14 measured coefficients, typically by a third."}, "notes": ["BoltzTraP2 interpolated the bands from 26 k-points that symmetry leaves distinct, and misses further points near the edges by about 2 meV.", "Each mass is that of one parabolic band with as many electrons and the same conductivity or Seebeck coefficient.", "The values without an axis are for grains of all orientations side by side.", "While one sign of carrier conducts, the coefficient depends on how the relaxation time changes with energy, and not on its length. The second set of values has scattering in proportion to the density of states, which in doped crystals missed measurements by more, nearly always falling short, and sometimes had the wrong sign.", "Doping only moves the Fermi level in the static crystal's bands, which is crude at 10²¹ per cm³. Phonon drag and polarons are left out, and whether the crystal can be so doped or so heated isn't calculated.", "The remaining notes are on the crystal's structure and ground state.", "Where empty 5f levels set the gap, that in r²SCAN can be far narrower than a hybrid functional's, and we haven't tested it against measurement.", "With spin–orbit coupling a gap in r²SCAN is usually too narrow, so it needn't be nearer the real one than the gap without."], "caution": "Some of these results are doubtful; see the notes after them.", "values": {"net_doping_per_cm3": [1e+18, 1e+19, 1e+20, 1e+21], "seebeck_coefficient_microvolt_per_K": {"300 K": [-793, -595, -397, -201], "600 K": [-854, -655, -457, -259], "900 K": [-884, -686, -487, -289]}, "seebeck_coefficient_with_scattering_by_density_of_states_microvolt_per_K": {"300 K": [-770, -571, -373, -181], "600 K": [-850, -651, -453, -257], "900 K": [-894, -696, -497, -300]}, "seebeck_coefficient_by_axis_microvolt_per_K": {"a": {"300 K": [-795, -597, -399, -202], "600 K": [-851, -653, -454, -256], "900 K": [-881, -682, -484, -285]}, "c": {"300 K": [-782, -584, -386, -192], "600 K": [-865, -667, -469, -273], "900 K": [-900, -701, -503, -305]}}, "conductivity_over_relaxation_time_1e18_per_ohm_m_s": {"300 K": [0.00057, 0.0057, 0.056, 0.5], "600 K": [0.00032, 0.0032, 0.032, 0.3], "900 K": [0.00023, 0.0023, 0.023, 0.22]}, "conductivity_over_relaxation_time_by_axis_1e18_per_ohm_m_s": {"a": {"300 K": [0.00071, 0.0071, 0.07, 0.63], "600 K": [0.0004, 0.004, 0.04, 0.38], "900 K": [0.00029, 0.0029, 0.029, 0.27]}, "c": {"300 K": [0.00029, 0.0029, 0.028, 0.24], "600 K": [0.00016, 0.0016, 0.016, 0.15], "900 K": [0.00013, 0.0013, 0.013, 0.12]}}, "fermi_level_above_the_conduction_band_bottom_eV": {"300 K": [-0.2, -0.14, -0.08, -0.02], "600 K": [-0.44, -0.32, -0.21, -0.08], "900 K": [-0.7, -0.52, -0.34, -0.16]}, "conductivity_mass_in_electron_masses": {"300 K": [50, 50, 50, 56], "600 K": [88, 88, 88, 93], "900 K": [120, 120, 120, 130]}, "seebeck_mass_in_electron_masses": {"300 K": [10, 10, 10, 9.7], "600 K": [8.1, 8.1, 8.1, 7.9], "900 K": [6.9, 6.9, 6.9, 6.7]}, "highest_power_factor_over_relaxation_time_1e10_W_per_m_K2_s": {"300 K": 2.0, "600 K": 2.0, "900 K": 1.9}, "doping_at_that_power_factor_per_cm3": {"300 K": 1e+21, "600 K": 1e+21, "900 K": 1e+21}, "seebeck_coefficient_at_that_power_factor_microvolt_per_K": {"300 K": -201, "600 K": -259, "900 K": -289}, "gap_of_these_bands_eV": 4.29}, "structure": {"cell": {"a": 13.348, "c": 5.68}, "sites": [["U", "9b", 0.1379, 0.8621, 0], ["O", "9b", 0.196, 0.804, 0.2012], ["F", "9b", 0.0748, 0.9252, 0.7718], ["F", "9b", 0.0774, 0.9226, 0.261], ["F", "18c", 0.0912, 0.3801, 0.7485]], "relaxed_in": "r²SCAN", "starting_structure": "a measured one from the Crystallography Open Database"}, "ground_state": {"method": "r²SCAN", "program": "dft", "energy_above_hull_meV_per_atom": 27, "magnetic_order": "none"}, "notes_on_the_results": {"notes": ["The electrons are so heavy that they may hop rather than move in bands, which the calculation assumes.", "The bands are r²SCAN's, corrected by a fit to HSE06's own levels at 26 k-points. Near the edges the fit misses a point that is left out of it by about 9 meV, on average.", "The bands have a gap of 4.29 eV, against a gap of 2.43 eV in r²SCAN with spin–orbit coupling. HSE06 places f bands only roughly, so these results would be unreliable if the narrow f bands of U lay near a band edge, which this calculation doesn't tell.", "Within 0.3 eV of their bottom, the conduction bands have minima at a point near k = (0.4, 0.01, 0.06) (one valley, in one spin–orbit branch), at Γ (one valley, in one spin–orbit branch, 0.02 eV higher), at the zone-boundary point k = (0.5, 0.5, 0) (one valley, in one spin–orbit branch, 0.04 eV higher), at a point near k = (1, 0, 0.08) (2 valleys, in one spin–orbit branch, 0.04 eV higher) and further off at other points. Here k is in the reciprocal axes of the conventional cell. Near the valence band's top the fit misses one of HSE06's own levels by 30 meV. Valleys with a barrier of under 15 meV between them count as one. Where the coupling parts the spins, a valley that is named for a point may lie beside it.", "The electrons are so heavy that their band is probably the f band of U, so these values are unreliable.", "The highest power factor is sought among the dopings of 10¹⁷ to 10²¹ per cm³ that give the coefficient the carriers' own sign, and leave the Fermi level within 0.5 eV of the gap. At 300, 600 and 900 K it is still rising at one of those limits."]}, "run_times": {"this_property": ["r²SCAN+SOC single point with band energies, 4 runs (18 atoms, 36 k-points): from 9 s (bands at 6 k-points) to 21 s (bands at 36 k-points) on 16 vCPUs (AMD EPYC), summing to 56 s.", "Gaussian-process model of a hybrid's correction to the bands, 3 runs: 1 to 2 s each on 4 vCPUs (AMD EPYC), summing to 4 s.", "HSE06+SOC single point with band energies, 3 runs (18 atoms, 3×3×3 k-mesh, light settings): from 3.0 min (bands at 2 k-points) to 12 min (bands at 9 k-points) on 32 vCPUs (Intel Xeon), summing to 27 min.", "BoltzTraP2, band interpolation and Boltzmann transport (18 atoms, 40 bands, 26 irreducible k-points): 10 s on 4 vCPUs (AMD EPYC).", "BoltzTraP2, band interpolation and search for valleys (18 atoms, 40 bands, 26 irreducible k-points): 4 s on 4 vCPUs (AMD EPYC).", "Together these used 15 vCPU-hours."]}}